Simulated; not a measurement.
{"formula": "KCeS2", "space_group": "R-3m", "property": "quasiparticle band gap", "method": {"name": "G₀W₀ from r²SCAN, without phonons or spin–orbit coupling", "program": "VASP 6.6.1", "known_error": "In our one test on a compound of trivalent cerium, Ce₂O₃, G₀W₀ lay 0.8 eV under the measured optical gap from r²SCAN, and 0.2 above it from HSE06."}, "notes": ["The remaining notes are on the crystal's structure and ground state.", "r²SCAN leaves the 4f electron of trivalent Ce at the Fermi level, which can make an insulator a metal. A partly filled 4f shell has several states in r²SCAN, and a calculation can end in one that is up to 0.1 eV per atom above the lowest.", "r²SCAN+rVV10 can choose the wrong magnetic order, or give one to a crystal that really has none."], "caution": "The crystal's structure or ground state is in some doubt; see the notes after the results.", "values": {"band_gap_eV": null}, "structure": {"cell": {"a": 4.219, "c": 21.747}, "sites": [["K", "3a", 0, 0, 0], ["Ce", "3b", 0, 0, 0.5], ["S", "6c", 0, 0, 0.2368]], "relaxed_in": "r²SCAN+rVV10", "starting_structure": "a calculated one from the Materials Project"}, "ground_state": {"method": "r²SCAN+rVV10", "program": "our DFT code", "energy_above_hull_meV_per_atom": 0, "band_gap_eV": 0.8, "magnetic_order": "ferromagnetic", "kind_of_order_is_decided_in_this_method": false}, "notes_on_the_results": {"notes": ["G₀W₀ gives no result, since VASP's run in r²SCAN ended with no gap, and so would screen the crystal as a metal. The ground state has a gap, so that run settled in another state.", "The remaining notes are on the crystal's structure and ground state.", "The magnetic order is undecided, since the lowest states are too close to rank with confidence.", "The gap depends on the order: in r²SCAN+rVV10 and on the same k-points, another state, with opposed spins and no net moment, has a gap that is 0.07 eV wider.", "Beside the open 4f shell of trivalent Ce, the gap in r²SCAN+rVV10 usually opens at the 4f levels, and one of this size was typically a third of HSE06's in our tests."]}, "run_times": {"this_property": ["VASP, G₀W₀@r²SCAN quasiparticle energies with their ground state, 2 runs (4 atoms, 272 bands, 100 eV screening cutoff, spin-polarised): 1.8 min (16 k-points) and 4.2 min (2×2×2 k-mesh) on 16 vCPUs (AMD EPYC).", "VASP, ground state for G₀W₀, unfinished, 2 runs (4 atoms, 4 k-points): 56 to 64 s each on 16 vCPUs (AMD EPYC).", "Together these used 2.1 vCPU-hours."]}}